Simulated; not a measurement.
{"material": "VRh₃ on AlN(0001)", "family": "contacts to nitride semiconductors", "design": {"semiconductor": "AlN", "face": "(0001)", "contact": "VRh3"}, "name": "VRh₃ on AlN(0001)", "semiconductor": "AlN", "semiconductor_face": "(0001)", "contact": "VRh3", "contact_structure": "relaxed from COD 1523066", "contact_space_group": "Pm-3m", "spin": "none, so any magnetic order is left out", "terminating_element": null, "segregated_element": null, "method": "Periodic cells of alternating semiconductor and contact, each with two interfaces and its own orientation of the contact, which takes the strain. The learned potential PET-MAD chose each cell's endings and arrangement. Our DFT code then relaxed all but the semiconductor's middle in r²SCAN (PAW, 480 eV). A barrier joins r²SCAN's Fermi level to the bulk's HSE06 band edges through the electrostatic potential in that middle, with spin–orbit coupling in the valence edge. It is the named face's, and the interface energy is the mean of that face's and the opposite one's. The interface energy is against the bulk semiconductor and the strained contact, whose strain energy is the learned potential's, at the chemical potentials given, which are in the middle of any range that is left free, and against the pure element for any added atoms. That with no reservoir has each cell at the potentials that favour it least, of those that the two crystals allow. A relaxation has settled once its forces are under 0.12 eV/Å and the next step promises under 0.03 eV, or once they are under 0.35 eV/Å and two steps have gained under 0.03 eV.", "check_against_measurements": {"summary": "This method failed its comparison with measurements on such contacts. Against published electron barriers of 13 contacts on GaN and AlN, it was 1.16 eV off (root mean square), though studies of n-type and p-type layers differ by more than that among themselves. Within one study, the difference between two contacts was 1.00 eV off, which is worse than the 0.42 eV of predicting none. AlGaN₂, BN, most compounds and interface energies are unchecked. That comparison came before the search was made to favour stoichiometric faces, and a rerun of most of its cases was still worse than predicting none. The calculated gaps of GaN and AlN are 3.15 and 5.61 eV, against a measured 3.43 (Liu et al., MRS Proceedings) and 6.02 (Physical Review B 82, 075208, 2010). So these values are this method's, and aren't known to be a real contact's.", "properties": {}}, "notes": ["on this polar face the barrier is rough, as the potential's slope in the semiconductor's middle is followed in a straight line to the face", "every interface is clean and at 0 K; the search lets the outer 3 to 4 Å of each crystal mix, which for a reactive metal can take up most or all of the contact, as that may be only 11 Å thick", "the search is short and can miss the lowest arrangement, and the barriers have no image lowering or band bending", "the k-mesh is shifted to leave out the zone's centre, so states at a band's very edge aren't sampled; a negative barrier means that the Fermi level lies in the band, and its size is rough", "VASP supplied the band edges' small steps from the k-mesh to the true extrema, and the spin–orbit shift", "in choosing the cells, any more or less N than a stoichiometric face has was priced at whichever end of the semiconductor's range of chemical potentials favours it least", "the search could add or remove outer atoms, so the element that meets the contact needn't be the one that usually ends this face"], "electron_barrier_eV": 3.18, "hole_barrier_eV": 2.43, "hse06_band_gap_eV": 5.61, "interface_energy_J_per_m2": 2.37, "interface_energy_with_no_reservoir_J_per_m2": 2.55, "values_are": "means over the cells", "cells_without_a_result": 0, "barrier_standard_error_eV": 0.19, "barrier_standard_error_is": "from the 0.27 eV by which such a contact's cells usually scatter", "chemical_potentials_against_the_elements_eV": {"Al": -1.63, "N": -1.63, "V": -0.83, "Rh": -0.28}, "cells": [{"contact_face": "(111)", "contact_strains_percent": [0.8, 0.8], "area_angstrom2": 25.1, "formula": "Al27N27Rh20V8", "electron_barrier_eV": 3.34, "hole_barrier_eV": 2.27, "interface_energy_J_per_m2": 2.28, "rough_electron_barrier_at_the_opposite_face_eV": 2.13, "k_mesh": [6, 6, 1], "largest_force_eV_per_angstrom": 0.032, "relaxation_settled": true, "thickest_mixed_layer_angstrom": 0.0, "contact_atoms": 28, "contact_atoms_over_3.6_angstrom_from_the_semiconductors": 20, "structure_from_the_learned_potential": {"lattice_angstrom": [[0.0, 5.38, 0.0], [-4.659, -2.69, 0.0], [1.676, -1.275, 37.901]], "species": ["V", "Rh", "Rh", "Rh", "Rh", "Rh", "V", "V", "N", "N", "N", "Al", "Al", "Al", "N", "N", "N", "Al", "Al", "Al", "N", "N", "N", "Al", "Al", "Al", "N", "N", "N", "Al", "Al", "Al", "N", "N", "N", "Al", "Al", "Al", "N", "N", "N", "Al", "Al", "Al", "N", "N", "N", "Al", "Al", "Al", "N", "N", "N", "Al", "Al", "Al", "N", "N", "N", "Al", "Al", "Al", "Rh", "Rh", "Rh", "V", "Rh", "Rh", "Rh", "V", "V", "Rh", "Rh", "Rh", "V", "Rh", "Rh", "Rh", "V", "Rh", "Rh", "Rh"], "cartesian_positions_angstrom": [[-0.106, 4.027, -14.474], [-2.607, 2.627, -14.485], [-0.205, 1.452, -14.226], [-2.4, -0.055, -14.256], [-1.457, 3.501, -12.37], [-3.965, 2.461, -12.305], [-3.625, -0.159, -12.219], [-1.517, 0.94, -11.767], [-1.518, 2.599, -10.275], [-3.072, 0.019, -10.265], [-0.072, 0.06, -10.252], [-3.16, 1.828, -9.696], [-1.554, 4.412, -9.698], [-4.616, -0.878, -9.596], [-3.114, 1.799, -7.804], [-1.555, 4.468, -7.805], [-4.65, -0.892, -7.75], [-0.006, 5.37, -7.166], [-3.094, 0.006, -7.166], [-1.562, 2.689, -7.163], [-3.101, 0.001, -5.284], [-0.002, -0.004, -5.285], [-1.556, 2.688, -5.283], [0.001, 1.792, -4.675], [-1.553, 4.481, -4.668], [-3.107, 1.792, -4.668], [0.0, 1.793, -2.781], [-1.553, 4.483, -2.781], [-3.106, 1.793, -2.781], [-3.106, 0.0, -2.193], [0.0, 0.0, -2.193], [-1.553, 2.69, -2.193], [-3.106, 0.0, -0.294], [0.0, 0.0, -0.294], [-1.553, 2.69, -0.294], [0.0, 1.793, 0.294], [-1.553, 4.483, 0.294], [-3.106, 1.793, 0.294], [0.0, 1.793, 2.193], [-1.553, 4.483, 2.193], [-3.106, 1.793, 2.193], [-3.106, 0.0, 2.781], [0.0, 0.0, 2.781], [-1.553, 2.69, 2.781], [-3.106, 0.0, 4.684], [-0.001, 0.0, 4.677], [-1.554, 2.69, 4.69], [0.002, 1.788, 5.266], [-1.551, 4.488, 5.266], [-3.112, 1.794, 5.266], [-3.117, 1.794, 7.176], [-1.547, -0.886, 7.175], [-4.654, -0.906, 7.175], [-1.553, 2.691, 7.721], [-3.106, 0.001, 7.749], [-4.659, 2.691, 7.778], [-1.554, 2.689, 9.604], [-3.105, -0.0, 9.665], [-4.661, 2.69, 9.745], [-0.022, 1.822, 10.287], [-1.567, 4.448, 10.29], [-3.072, 1.798, 10.287], [-2.378, 4.01, 12.67], [-2.286, 1.342, 12.667], [-0.026, 2.753, 12.664], [-0.012, 5.391, 12.8], [-3.934, -1.307, 14.85], [-1.571, -0.028, 14.854], [-3.86, 1.379, 14.839], [-1.566, 2.705, 14.674], [-3.117, 0.009, 17.091], [-0.765, 4.028, 17.011], [-3.114, 2.708, 17.007], [-0.8, 1.339, 17.03], [-0.007, 5.398, 19.11], [-2.336, 1.353, 19.195], [-0.015, 2.713, 19.207], [-2.353, 4.045, 19.159], [-1.6, 2.709, 21.428], [-3.897, -1.368, 21.332], [-1.533, -0.085, 21.331], [-3.841, 1.34, 21.392]]}, "structure_relaxed_in_r2scan": {"lattice_angstrom": [[0.0, 5.38, 0.0], [-4.659, -2.69, 0.0], [1.671, -1.302, 37.917]], "species": ["V", "Rh", "Rh", "Rh", "Rh", "Rh", "V", "V", "N", "N", "N", "Al", "Al", "Al", "N", "N", "N", "Al", "Al", "Al", "N", "N", "N", "Al", "Al", "Al", "N", "N", "N", "Al", "Al", "Al", "N", "N", "N", "Al", "Al", "Al", "N", "N", "N", "Al", "Al", "Al", "N", "N", "N", "Al", "Al", "Al", "N", "N", "N", "Al", "Al", "Al", "N", "N", "N", "Al", "Al", "Al", "Rh", "Rh", "Rh", "V", "Rh", "Rh", "Rh", "V", "V", "Rh", "Rh", "Rh", "V", "Rh", "Rh", "Rh", "V", "Rh", "Rh", "Rh"], "cartesian_positions_angstrom": [[-0.127, 4.072, -14.479], [-2.639, 2.664, -14.502], [-0.246, 1.48, -14.167], [-2.437, -0.019, -14.251], [-1.455, 3.474, -12.381], [-3.952, 2.433, -12.314], [-3.613, -0.127, -12.209], [-1.473, 0.965, -11.766], [-1.519, 2.621, -10.249], [-3.076, 0.019, -10.251], [-0.057, 0.054, -10.229], [-3.152, 1.833, -9.693], [-1.549, 4.421, -9.694], [-4.614, -0.874, -9.598], [-3.111, 1.796, -7.782], [-1.555, 4.474, -7.781], [-4.65, -0.892, -7.731], [-0.003, 5.371, -7.172], [-3.093, 0.007, -7.167], [-1.56, 2.691, -7.169], [-3.101, 0.003, -5.273], [-0.001, -0.003, -5.275], [-1.556, 2.69, -5.274], [0.001, 1.793, -4.682], [-1.552, 4.482, -4.675], [-3.106, 1.794, -4.674], [0.0, 1.793, -2.781], [-1.553, 4.483, -2.781], [-3.106, 1.793, -2.781], [-3.106, 0.0, -2.193], [0.0, 0.0, -2.193], [-1.553, 2.69, -2.193], [-3.106, 0.0, -0.294], [0.0, 0.0, -0.294], [-1.553, 2.69, -0.294], [0.0, 1.793, 0.294], [-1.553, 4.483, 0.294], [-3.106, 1.793, 0.294], [0.0, 1.793, 2.193], [-1.553, 4.483, 2.193], [-3.106, 1.793, 2.193], [-3.106, 0.0, 2.781], [0.0, 0.0, 2.781], [-1.553, 2.69, 2.781], [-3.107, -0.0, 4.676], [-0.001, -0.0, 4.672], [-1.554, 2.69, 4.682], [0.002, 1.789, 5.274], [-1.552, 4.487, 5.274], [-3.112, 1.793, 5.273], [-3.118, 1.793, 7.169], [-1.55, -0.888, 7.17], [-4.656, -0.905, 7.17], [-1.555, 2.69, 7.741], [-3.108, 0.0, 7.769], [-4.661, 2.69, 7.79], [-1.556, 2.689, 9.61], [-3.108, 0.0, 9.669], [-4.662, 2.69, 9.723], [-0.025, 1.816, 10.298], [-1.564, 4.453, 10.297], [-3.08, 1.801, 10.299], [-2.358, 4.031, 12.689], [-2.277, 1.356, 12.689], [-0.005, 2.754, 12.684], [-0.001, 5.379, 12.849], [-3.903, -1.315, 14.876], [-1.557, -0.006, 14.877], [-3.852, 1.374, 14.861], [-1.547, 2.724, 14.649], [-3.111, -0.005, 17.107], [-0.761, 4.035, 17.024], [-3.1, 2.692, 17.025], [-0.772, 1.348, 17.049], [0.0, 5.401, 19.124], [-2.326, 1.347, 19.206], [-0.004, 2.718, 19.222], [-2.341, 4.044, 19.169], [-1.578, 2.714, 21.444], [-3.902, -1.372, 21.351], [-1.545, -0.087, 21.35], [-3.843, 1.352, 21.406]]}}, {"contact_face": "(100)", "contact_strains_percent": [0.8, -3.0], "area_angstrom2": 41.8, "formula": "Al45N45Rh36V12", "electron_barrier_eV": 3.02, "hole_barrier_eV": 2.59, "interface_energy_J_per_m2": 2.45, "rough_electron_barrier_at_the_opposite_face_eV": 2.79, "k_mesh": [6, 4, 1], "largest_force_eV_per_angstrom": 0.059, "relaxation_settled": true, "thickest_mixed_layer_angstrom": 0.0, "contact_atoms": 48, "contact_atoms_over_3.6_angstrom_from_the_semiconductors": 36, "structure_from_the_learned_potential": {"lattice_angstrom": [[0.0, 5.38, 0.0], [-7.765, -2.69, 0.0], [2.89, -0.384, 38.153]], "species": ["Rh", "Rh", "Rh", "Rh", "Rh", "Rh", "Rh", "Rh", "V", "V", "Rh", "V", "N", "N", "N", "N", "N", "Al", "Al", "Al", "Al", "Al", "N", "N", "N", "N", "N", "Al", "Al", "Al", "Al", "Al", "N", "N", "N", "N", "N", "Al", "Al", "Al", "Al", "Al", "N", "N", "N", "N", "N", "Al", "Al", "Al", "Al", "Al", "N", "N", "N", "N", "N", "Al", "Al", "Al", "Al", "Al", "N", "N", "N", "N", "N", "Al", "Al", "Al", "Al", "Al", "N", "N", "N", "N", "N", "Al", "Al", "Al", "Al", "Al", "N", "N", "N", "N", "N", "Al", "Al", "Al", "Al", "Al", "N", "N", "N", "N", "N", "Al", "Al", "Al", "Al", "Al", "Rh", "Rh", "Rh", "Rh", "Rh", "Rh", "V", "V", "V", "Rh", "Rh", "Rh", "Rh", "Rh", "Rh", "Rh", "Rh", "Rh", "V", "V", "V", "Rh", "Rh", "Rh", "Rh", "Rh", "Rh", "Rh", "Rh", "Rh", "V", "V", "V", "Rh", "Rh", "Rh"], "cartesian_positions_angstrom": [[-3.37, 1.362, -14.119], [-5.948, 1.362, -14.116], [-3.378, 4.03, -14.07], [-5.94, -1.35, -14.069], [-0.776, 1.335, -14.013], [-0.777, 4.025, -14.01], [-2.162, -0.024, -12.207], [-7.158, -0.025, -12.208], [-1.983, 2.698, -12.207], [-7.327, 2.702, -12.212], [-4.658, 2.634, -12.142], [-4.655, 0.204, -12.066], [-6.124, 0.006, -10.307], [-3.193, 0.006, -10.306], [-1.6, 2.672, -10.271], [-7.716, 2.672, -10.273], [-4.658, 2.68, -10.074], [-1.569, 4.485, -9.736], [-7.747, -0.895, -9.736], [-3.126, 1.772, -9.629], [-6.19, 1.772, -9.63], [-4.659, -0.946, -9.582], [-1.561, 4.49, -7.832], [-7.757, -0.89, -7.832], [-3.094, 1.779, -7.751], [-6.224, 1.779, -7.752], [-4.659, -0.89, -7.729], [-0.01, 0.006, -7.192], [-1.543, 2.695, -7.192], [-4.659, 2.676, -7.156], [-3.095, -0.004, -7.148], [-6.224, -0.004, -7.148], [-6.219, -0.004, -5.268], [-3.1, -0.004, -5.268], [-4.659, 2.685, -5.27], [-0.007, 0.004, -5.296], [-1.546, 2.694, -5.296], [-0.004, 1.791, -4.671], [-4.659, -0.899, -4.672], [-6.218, 1.794, -4.676], [-1.549, 4.481, -4.671], [-3.101, 1.794, -4.676], [0.0, 1.793, -2.781], [-4.659, -0.897, -2.781], [-6.212, 1.793, -2.781], [-1.553, 4.483, -2.781], [-3.106, 1.793, -2.781], [-6.212, 0.0, -2.193], [-3.106, 0.0, -2.193], [-4.659, 2.69, -2.193], [0.0, 0.0, -2.193], [-1.553, 2.69, -2.193], [-6.212, 0.0, -0.294], [-3.106, 0.0, -0.294], [-4.659, 2.69, -0.294], [0.0, 0.0, -0.294], [-1.553, 2.69, -0.294], [0.0, 1.793, 0.294], [-4.659, -0.897, 0.294], [-6.212, 1.793, 0.294], [-1.553, 4.483, 0.294], [-3.106, 1.793, 0.294], [0.0, 1.793, 2.193], [-4.659, -0.897, 2.193], [-6.212, 1.793, 2.193], [-1.553, 4.483, 2.193], [-3.106, 1.793, 2.193], [-6.212, 0.0, 2.781], [-3.106, 0.0, 2.781], [-4.659, 2.69, 2.781], [0.0, 0.0, 2.781], [-1.553, 2.69, 2.781], [-6.212, 0.001, 4.686], [-3.107, 0.001, 4.685], [-4.659, 2.69, 4.684], [0.001, -0.0, 4.687], [-1.554, 2.689, 4.689], [0.002, 1.793, 5.267], [-4.659, -0.897, 5.266], [-6.21, 1.795, 5.269], [-1.555, 4.485, 5.265], [-3.11, 1.794, 5.269], [-4.657, -0.897, 7.172], [-1.558, 4.486, 7.174], [-7.759, -0.898, 7.179], [-3.112, 1.796, 7.18], [-6.209, 1.798, 7.181], [-1.553, 2.69, 7.734], [-0.004, 5.374, 7.742], [-6.201, 0.004, 7.748], [-3.114, 0.003, 7.754], [-4.66, 2.7, 7.769], [-1.542, 2.677, 9.644], [-0.012, 5.358, 9.665], [-6.196, 0.005, 9.663], [-3.119, 0.009, 9.676], [-4.659, 2.709, 9.699], [-7.74, -0.92, 10.226], [-1.589, 4.45, 10.274], [-3.097, 1.815, 10.273], [-6.218, 1.8, 10.299], [-4.654, -0.873, 10.36], [-0.49, -0.09, 12.386], [-0.419, 2.627, 12.514], [-2.92, 3.749, 12.645], [-5.763, -1.648, 12.659], [-5.695, 1.029, 12.691], [-2.988, 1.042, 12.699], [-4.37, 2.379, 14.373], [-1.723, -0.349, 14.509], [-6.924, -0.381, 14.534], [-4.332, -0.379, 14.516], [-6.953, 2.292, 14.588], [-1.804, 2.3, 14.608], [-0.474, 0.971, 16.473], [-5.647, 0.956, 16.454], [-3.068, 3.652, 16.478], [-3.064, 0.954, 16.478], [-0.48, 3.659, 16.477], [-5.645, -1.732, 16.457], [-1.78, -0.377, 18.307], [-6.932, -0.374, 18.318], [-4.354, 2.315, 18.338], [-1.769, 2.31, 18.373], [-6.939, 2.313, 18.365], [-4.363, -0.382, 18.363], [-0.473, 0.965, 20.28], [-5.652, 0.962, 20.274], [-3.066, 3.658, 20.272], [-3.066, 0.966, 20.279], [-0.471, 3.656, 20.274], [-5.652, -1.728, 20.274], [-1.764, -0.378, 22.131], [-6.964, -0.369, 22.124], [-4.338, 2.32, 22.125], [-1.771, 2.328, 22.174], [-6.926, 2.301, 22.184], [-4.377, -0.388, 22.184]]}, "structure_relaxed_in_r2scan": {"lattice_angstrom": [[0.0, 5.38, 0.0], [-7.765, -2.69, 0.0], [2.922, -0.413, 38.171]], "species": ["Rh", "Rh", "Rh", "Rh", "Rh", "Rh", "Rh", "Rh", "V", "V", "Rh", "V", "N", "N", "N", "N", "N", "Al", "Al", "Al", "Al", "Al", "N", "N", "N", "N", "N", "Al", "Al", "Al", "Al", "Al", "N", "N", "N", "N", "N", "Al", "Al", "Al", "Al", "Al", "N", "N", "N", "N", "N", "Al", "Al", "Al", "Al", "Al", "N", "N", "N", "N", "N", "Al", "Al", "Al", "Al", "Al", "N", "N", "N", "N", "N", "Al", "Al", "Al", "Al", "Al", "N", "N", "N", "N", "N", "Al", "Al", "Al", "Al", "Al", "N", "N", "N", "N", "N", "Al", "Al", "Al", "Al", "Al", "N", "N", "N", "N", "N", "Al", "Al", "Al", "Al", "Al", "Rh", "Rh", "Rh", "Rh", "Rh", "Rh", "V", "V", "V", "Rh", "Rh", "Rh", "Rh", "Rh", "Rh", "Rh", "Rh", "Rh", "V", "V", "V", "Rh", "Rh", "Rh", "Rh", "Rh", "Rh", "Rh", "Rh", "Rh", "V", "V", "V", "Rh", "Rh", "Rh"], "cartesian_positions_angstrom": [[-3.388, 1.401, -14.121], [-5.956, 1.408, -14.089], [-3.384, 4.075, -14.098], [-5.954, -1.295, -14.096], [-0.786, 1.377, -14.038], [-0.788, 4.07, -14.038], [-2.171, 0.038, -12.223], [-7.187, 0.021, -12.216], [-1.964, 2.722, -12.194], [-7.388, 2.741, -12.189], [-4.654, 2.72, -12.157], [-4.687, 0.151, -12.116], [-6.142, 0.002, -10.275], [-3.172, 0.003, -10.267], [-1.6, 2.677, -10.254], [-7.72, 2.671, -10.251], [-4.657, 2.677, -10.07], [-1.575, 4.487, -9.724], [-7.746, -0.894, -9.726], [-3.127, 1.769, -9.635], [-6.188, 1.769, -9.638], [-4.657, -0.94, -9.595], [-1.557, 4.487, -7.802], [-7.759, -0.893, -7.805], [-3.095, 1.783, -7.736], [-6.22, 1.782, -7.739], [-4.658, -0.887, -7.718], [-0.007, 0.004, -7.19], [-1.544, 2.694, -7.189], [-4.658, 2.681, -7.165], [-3.095, -0.003, -7.154], [-6.222, -0.003, -7.155], [-6.216, -0.004, -5.262], [-3.101, -0.004, -5.261], [-4.659, 2.685, -5.266], [-0.005, 0.005, -5.283], [-1.547, 2.694, -5.282], [-0.002, 1.792, -4.678], [-4.658, -0.9, -4.68], [-6.216, 1.794, -4.683], [-1.549, 4.482, -4.678], [-3.101, 1.794, -4.683], [0.0, 1.793, -2.781], [-4.659, -0.897, -2.781], [-6.212, 1.793, -2.781], [-1.553, 4.483, -2.781], [-3.106, 1.793, -2.781], [-6.212, 0.0, -2.193], [-3.106, 0.0, -2.193], [-4.659, 2.69, -2.193], [0.0, 0.0, -2.193], [-1.553, 2.69, -2.193], [-6.212, 0.0, -0.294], [-3.106, 0.0, -0.294], [-4.659, 2.69, -0.294], [0.0, 0.0, -0.294], [-1.553, 2.69, -0.294], [0.0, 1.793, 0.294], [-4.659, -0.897, 0.294], [-6.212, 1.793, 0.294], [-1.553, 4.483, 0.294], [-3.106, 1.793, 0.294], [0.0, 1.793, 2.193], [-4.659, -0.897, 2.193], [-6.212, 1.793, 2.193], [-1.553, 4.483, 2.193], [-3.106, 1.793, 2.193], [-6.212, 0.0, 2.781], [-3.106, 0.0, 2.781], [-4.659, 2.69, 2.781], [0.0, 0.0, 2.781], [-1.553, 2.69, 2.781], [-6.215, -0.001, 4.682], [-3.108, -0.001, 4.678], [-4.663, 2.686, 4.677], [-0.003, -0.003, 4.681], [-1.555, 2.687, 4.684], [-0.001, 1.788, 5.272], [-4.661, -0.901, 5.268], [-6.214, 1.793, 5.274], [-1.558, 4.482, 5.27], [-3.113, 1.791, 5.272], [-4.662, -0.904, 7.16], [-1.561, 4.48, 7.17], [-7.766, -0.907, 7.177], [-3.117, 1.789, 7.171], [-6.216, 1.793, 7.176], [-1.561, 2.683, 7.745], [-0.009, 5.364, 7.761], [-6.204, -0.004, 7.755], [-3.12, -0.004, 7.766], [-4.664, 2.694, 7.781], [-1.553, 2.669, 9.64], [-0.017, 5.348, 9.682], [-6.203, -0.006, 9.646], [-3.126, -0.002, 9.663], [-4.662, 2.701, 9.687], [-7.745, -0.921, 10.207], [-1.61, 4.441, 10.284], [-3.106, 1.801, 10.3], [-6.208, 1.782, 10.314], [-4.663, -0.881, 10.372], [-0.445, -0.104, 12.381], [-0.4, 2.621, 12.507], [-2.915, 3.738, 12.681], [-5.722, -1.641, 12.69], [-5.68, 1.053, 12.706], [-2.985, 1.061, 12.715], [-4.351, 2.4, 14.395], [-1.709, -0.344, 14.537], [-6.903, -0.343, 14.546], [-4.316, -0.358, 14.514], [-6.933, 2.344, 14.603], [-1.774, 2.315, 14.613], [-0.454, 0.993, 16.506], [-5.625, 0.982, 16.462], [-3.042, 3.68, 16.475], [-3.045, 0.971, 16.468], [-0.454, 3.678, 16.484], [-5.627, -1.699, 16.458], [-1.758, -0.351, 18.32], [-6.918, -0.354, 18.331], [-4.334, 2.336, 18.362], [-1.755, 2.33, 18.384], [-6.915, 2.332, 18.377], [-4.342, -0.364, 18.375], [-0.452, 0.985, 20.282], [-5.632, 0.981, 20.28], [-3.048, 3.678, 20.277], [-3.048, 0.989, 20.283], [-0.454, 3.675, 20.279], [-5.631, -1.708, 20.288], [-1.747, -0.369, 22.175], [-6.942, -0.346, 22.149], [-4.33, 2.341, 22.144], [-1.753, 2.341, 22.175], [-6.921, 2.32, 22.181], [-4.34, -0.356, 22.184]]}}], "notes_on_the_results": {"notes": ["the search could add or remove atoms at the chemical potentials given, as if from a reservoir, and the interface energy includes what that gained; had the two crystals been their only source, with pure elements left over, the same cells would give 2.55 J/m², or less if those elements reacted in turn"]}, "run_times": ["structure search with the learned potential PET-MAD, 2 runs (82 to 138 atoms): 435 to 895 s each on 16 vCPUs (AMD EPYC).", "r²SCAN relaxation in our DFT code, 2 runs (82 to 138 atoms): 164 to 226 s each on 16 vCPUs (AMD EPYC, Intel Xeon).", "r²SCAN single point in our DFT code (82 atoms): 231 s on 16 vCPUs (AMD EPYC).", "r²SCAN single point in our DFT code (138 atoms): 140 s on 16 vCPUs (AMD EPYC)."]}